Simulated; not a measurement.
{"what": "The least recoil energy that knocks Si₂Br₅ off a surface, as in sputtering and in the ion step of plasma atomic layer etching", "surface": "bare Si(100), with buckled dimers (p(2×2)), then modified (added Br: 16 in the cell, or 13.5 per nm²)", "kick": "It's given to the group Si₂Br₅, led by its Si, along the outward normal. All its atoms get the same velocity, whereas a real collision usually hits one. Of a recoil of the Si alone, only 6% would be the motion of the group as a whole, so its threshold could be quite different.", "series": "Other records change the material, its ending, the modifier, its coverage, the kicked atoms or the angle.", "method": "Born–Oppenheimer molecular dynamics in plane-wave PAW DFT, with r²SCAN in VASP, a cutoff of 400 eV and no dipole correction. It has a shifted 2×2 mesh, Gaussian smearing of 0.08 eV, whose free energy it follows, and the PAW files Br, H and Si.", "search": "The kicked atoms are given one common velocity, and the rest start still, at 0 K. Velocity Verlet moves them on VASP's forces, with no thermostat and a time step that keeps each move under about 0.1 Å. As bonds stretch, the electrons are solved again from spin-polarised starts, and a lower state is taken. A trial near the threshold then goes back to about where that state became the lower. The energy that it still gains is added to the outward motion of the kicked atoms and their ligands. A trial ends once the leading atom has turned back, or has come clear, with whatever it carries, by 2.5 Å more than the covalent radii's sum and at least 4 Å, or by 0.8 Å less once it's over the whole slab and pulled by under 0.2 eV/Å. One that does neither in 1.6 ps or 700 steps, or that nears the slab's next image, counts as not leaving. One that is clear counts as leaving if it has energy to spare. That is its kinetic energy along the normal, less the binding that remains and the numerical drift of the total energy, of which a hot molecule, or one with atoms that weren't kicked, is charged only its rise's share. The binding comes from the slab and the fragment calculated apart, each neutral and as it stands. Kicks are tried until one that takes it off and one that doesn't lie within 6%. That assumes that a stronger kick never does less, which can fail where the atom runs into others or can take them with it. Where that seemed likely, a weaker kick was tried too.", "limits": "This is one site and one direction, and counts only the first flight. What leaves is taken to be neutral, and the electrons stay in their lowest state that was found. Their total spin is free to change, which a real flight may be too quick for, and would then cost more. There are no vibrations, which would spread the threshold, and no spin–orbit coupling, which would lower it for a heavy open-shell atom. It isn't the ion energy at which sputtering begins, since an ion passes on only part of its energy, and that has to be turned outwards.", "check_against_measurements": "Three thresholds in r²SCAN were checked against electron-beam damage. A threshold's largest part is the energy to free an atom, which was checked by 24 elements' cohesive energies, without zero-point or spin–orbit terms. In r²SCAN those are a mean of 0.36 eV (6%) off, and the differences between elements 0.51 eV (25%), of which 94% have the right sign. The three thresholds meet the marks that were set beforehand, but those differences miss theirs, of 20%, so a comparison between elemental solids is rough. Si's own cohesive energy is 4.67 eV, 0.2% over its sublimation enthalpy at 298 K (CODATA, 1989). Its bonds to other elements weren't checked.", "slab": "Br₁₆H₁₆Si₅₆, over 118 Å². The slab was cut from the bulk crystal, with 7 atomic layers and an H-capped back. The lowest 2 layers and their H are held. Of the surface before its modification: The p(2×2) buckling stands in for the real face's closely related c(4×2). The modified layer is the lowest, in r²SCAN+rVV10 in our DFT code, of those that learned potentials proposed after 15,684 trial structures. A plasma leaves a layer that is less ordered, and often thicker. Its lattice is r²SCAN+rVV10's, from our DFT code. Its free atoms were relaxed in r²SCAN in VASP, to a largest force of 0.04 eV/Å.", "threshold_in_r²SCAN": {"eV": 1.88, "between_eV": [1.825, 1.925], "found": "as the middle of those two kicks, to within 2.7%", "the_Si_leaves_just_above_it_as": "Si₂Br₅", "ratio_to_the_frozen_removal_energy": 0.83}, "the_kicked_atoms": {"about": "In r²SCAN, before the kick. Bonds are judged by distance, up to 1.25 times the covalent radii's sum, but none is counted between a compound's cations, and only one for an H on a non-metal. Bader's charges scatter by about 0.1 e between like atoms, and divide a bond between the host's own atoms unreliably.", "kicked_mass_Da": 455.7, "depth_of_the_Si_under_the_highest_atom_Å": 3.48, "bonds_to_the_rest_Å": {"Si–Si": [2.46]}, "bonds_within_the_group_Å": {"Si–Si": [2.4], "Si–Br": [2.21, 2.21, 2.21, 2.23, 2.23]}, "Bader_charges_e": {"the_kicked_Si": 1.26, "the_whole_group": -0.02, "mean_of_the_atoms_that_hold_it": {"Si": 0.62}}, "the_slab's_gap_on_these_k_points_eV": 1.79}, "frozen_removal_energy": {"about": "The energy to take the kicked atoms far away with every atom frozen, theirs and the slab's, as single points on the r²SCAN structure. The slab and the free atoms are each neutral, and each the lowest that a few starting spins led to. The other methods start from r²SCAN's electronic states, and only rVV10 has long-range dispersion. Nothing relaxes, so it's more than a desorption energy.", "eV": {"r²SCAN": 2.25, "r²SCAN+rVV10": 3.01, "PBEsol": 2.35, "RPBE": 1.01, "HSE06": 1.95}, "the_methods": "agree that it costs energy", "spread_eV": 2.0, "spread_%_of_r²SCAN's": 88.5, "moments_in_r²SCAN_μB": {"free Si₂Br₅": 1, "the slab that is left": 1.0}}, "trials_in_r²SCAN": [{"kick_eV": 1.825, "outcome": "the Si turned back", "after_fs": 429, "steps_calculated": 110, "highest_rise_of_the_group's_centre_Å": 1.34, "gained_by_changes_of_spin_state_eV": 0.01, "drift_of_the_total_energy_%_of_the_kick": -0.2}, {"kick_eV": 1.925, "outcome": "Si₂Br₅ leaves", "after_fs": 1375, "steps_calculated": 356, "highest_rise_of_the_group's_centre_Å": 3.23, "binding_that_remains_eV": 0.07, "gained_by_changes_of_spin_state_eV": 0.03, "drift_of_the_total_energy_%_of_the_kick": -3.3}, {"kick_eV": 2.793, "outcome": "Si₂Br₅ leaves", "after_fs": 612, "steps_calculated": 162, "drift_of_the_total_energy_%_of_the_kick": -3.6}, {"kick_eV": 3.457, "outcome": "Si₂Br₅ leaves", "after_fs": 421, "steps_calculated": 112, "highest_rise_of_the_group's_centre_Å": 3.27, "drift_of_the_total_energy_%_of_the_kick": -0.4}], "the_slowest_flight_that_left": {"about": "In r²SCAN, after the kick of 1.925 eV. The rise, the kinetic energy and the pull are along the normal, for the centre of mass of the kicked atoms with any ligands that hung on them, less any that have broken away. Their moment is that within the PAW spheres, which hold only part of it.", "columns": ["fs", "rise_Å", "kinetic_energy_eV", "the_cell's_potential_energy_eV", "pull_back_eV_per_Å", "moment_μB"], "rows": [[59.45, 0.51, 1.42, 0.43, 1.47, 0.0], [138.94, 1.01, 0.57, 1.2, 1.74, 0.0], [365.5, 1.5, 0.04, 1.67, -0.14, 0.48], [683.47, 2.01, 0.07, 1.64, 0.0, 0.5], [961.7, 2.5, 0.08, 1.57, -0.08, 0.48], [1231.97, 3.0, 0.07, 1.51, 0.06, 0.49]], "hardest_pull_eV_per_Å": 1.8, "at_a_rise_of_Å": 0.91, "as_Si₂Br₅_comes_clear": {"angle_from_the_normal_deg": 32, "kinetic_energy_of_its_sideways_motion_eV": 0.02, "kinetic_energy_of_its_rotation_and_vibration_eV": 0.04, "kinetic_energy_of_the_slab_eV": 0.14, "largest_move_of_an_atom_of_the_slab_Å": 2.39}}, "tests_of_the_method": {"The frozen removal energy in r²SCAN on a Γ-centred 3×3 mesh": {"eV": 2.25, "difference_eV": 0.0, "difference_%": 0.0}}, "structure": {"about": "In Å, with atoms counted from 0.", "cell": [[10.872, 0.0, 0.0], [0.0, 10.872, 0.0], [0.0, 0.0, 29.1]], "symbols": ["Si", "Si", "Si", "Si", "Si", "Si", "Si", "Si", "Si", "Si", "Si", "Si", "Si", "Si", "Si", "Si", "H", "H", "H", "H", "H", "H", "H", "H", "H", "H", "H", "H", "H", "H", "H", "H", "Si", "Si", "Si", "Si", "Si", "Si", "Si", "Si", "Si", "Si", "Si", "Si", "Si", "Si", "Si", "Si", "Si", "Si", "Si", "Si", "Si", "Si", "Si", "Si", "Si", "Si", "Si", "Si", "Si", "Si", "Si", "Si", "Si", "Si", "Si", "Si", "Si", "Si", "Si", "Br", "Br", "Br", "Br", "Br", "Br", "Br", "Br", "Br", "Br", "Br", "Br", "Br", "Si", "Br", "Br", "Br"], "positions": [[5.436, 5.436, 2.928], [8.154, 8.154, 2.928], [5.436, 0.0, 2.928], [8.154, 2.718, 2.928], [0.0, 5.436, 2.928], [2.718, 8.154, 2.928], [0.0, 0.0, 2.928], [2.718, 2.718, 2.928], [9.513, 6.795, 4.287], [1.359, 9.513, 4.287], [9.513, 1.359, 4.287], [1.359, 4.077, 4.287], [4.077, 6.795, 4.287], [6.795, 9.513, 4.287], [4.077, 1.359, 4.287], [6.795, 4.077, 4.287], [4.622, 4.638, 2.007], [6.25, 6.233, 2.007], [7.356, 7.339, 2.007], [8.951, 8.968, 2.007], [4.644, 10.056, 2.0], [6.227, 0.815, 2.0], [7.338, 1.927, 2.0], [8.969, 3.509, 2.0], [0.791, 6.251, 2.0], [10.08, 4.62, 2.0], [3.533, 8.945, 2.0], [1.903, 7.362, 2.0], [0.814, 0.798, 2.007], [10.057, 10.074, 2.007], [1.92, 1.904, 2.007], [3.515, 3.532, 2.007], [8.186, 5.413, 5.654], [0.021, 8.133, 5.665], [8.147, 0.007, 5.572], [10.867, 2.732, 5.691], [1.382, 6.77, 7.086], [4.029, 9.484, 7.12], [1.393, 1.332, 6.987], [4.019, 4.134, 6.873], [0.078, 5.444, 8.572], [2.708, 8.074, 8.572], [0.011, -0.049, 8.271], [2.757, 2.752, 8.265], [4.189, 6.636, 9.845], [6.862, 9.506, 9.599], [6.272, 3.575, 9.43], [2.932, 5.222, 11.309], [5.549, 8.182, 10.998], [-0.567, -2.149, 13.915], [3.544, 4.615, 13.615], [13.612, -0.031, 5.654], [5.424, 2.729, 5.616], [13.542, -5.388, 5.592], [16.293, -2.714, 5.691], [6.805, 1.348, 6.921], [9.541, 4.123, 7.12], [6.823, -4.11, 6.987], [9.486, -1.331, 6.903], [5.479, 0.018, 8.34], [8.136, 2.673, 8.338], [5.401, -5.475, 8.262], [8.202, -2.725, 8.27], [9.522, 1.294, 9.597], [12.388, 3.966, 9.845], [9.956, -3.509, 9.63], [11.663, -1.803, 9.633], [8.475, -0.318, 10.904], [10.843, 2.606, 10.997], [4.905, -7.612, 15.056], [10.131, -1.979, 11.472], [7.078, -7.222, 14.939], [7.024, 7.513, 12.543], [6.369, 4.289, 11.542], [7.358, 0.798, 12.473], [4.143, 6.572, 14.497], [1.432, 6.724, 12.066], [4.028, 9.384, 12.071], [1.591, 3.996, 14.492], [11.517, 1.123, 12.532], [1.456, -1.627, 14.663], [9.646, 4.126, 12.077], [-1.914, -0.809, 15.04], [4.289, -7.011, 17.097], [4.578, 1.881, 9.432], [4.543, 1.081, 14.936], [3.863, 1.788, 11.546], [-1.078, -4.174, 14.664]], "held_atoms": [0, 1, 2, 3, 4, 5, 6, 7, 8, 9, 10, 11, 12, 13, 14, 15, 16, 17, 18, 19, 20, 21, 22, 23, 24, 25, 26, 27, 28, 29, 30, 31], "kicked_atoms": [50, 69, 71, 83, 85, 75, 78], "direction_of_the_kick": [0, 0, 1], "moves_of_over_0.2_Å_by_the_end_of_the_trial_at_1.925_eV": {"Si 47": [0.19, -0.2, -0.27], "Si 49": [0.16, -0.16, -0.05], "Si 50": [0.79, -0.75, 3.39], "Si 69": [0.39, -0.34, 3.86], "Br 71": [0.38, -0.33, 3.8], "Br 74": [0.12, -0.14, 0.11], "Br 75": [0.63, -0.51, 2.35], "Br 76": [1.46, -1.48, 1.17], "Br 78": [0.54, -0.56, 2.35], "Br 80": [0.18, -0.21, -0.15], "Br 82": [0.19, -0.21, 0.07], "Br 83": [0.08, -0.03, 3.6], "Br 85": [0.4, -0.35, 3.79], "Br 87": [0.22, -0.19, -0.16]}}, "run_times": ["r²SCAN relaxation in VASP (88 atoms): 1,612 s on 32 vCPUs (Intel Xeon).", "single point in VASP (r²SCAN), 8 runs (81 to 88 atoms): 91 to 656 s each on 32 vCPUs (AMD EPYC).", "single points of a free atom or molecule in VASP, in several spin states (r²SCAN), 5 runs (7 atoms): 73 to 114 s each on 16 vCPUs (AMD EPYC, Intel Xeon).", "a leg of a r²SCAN trajectory in VASP, 19 runs (88 atoms): 958 to 4,836 s each on 32 vCPUs (AMD EPYC, Intel Xeon).", "single points in VASP (r²SCAN, r²SCAN+rVV10, PBEsol, RPBE), 2 runs (81 to 88 atoms): 211 to 233 s each on 32 vCPUs (AMD EPYC).", "single points of a free atom or molecule in VASP, in several spin states (r²SCAN, r²SCAN+rVV10, PBEsol, RPBE) (7 atoms): 105 s on 16 vCPUs (AMD EPYC).", "r²SCAN single point in VASP, with Bader's charges by critic2 (88 atoms): 154 s on 32 vCPUs (Intel Xeon).", "single points in VASP (r²SCAN, HSE06), 2 runs (81 to 88 atoms): 1,468 to 1,643 s each on 32 vCPUs (AMD EPYC, Intel Xeon).", "single points of a free atom or molecule in VASP, in several spin states (r²SCAN, HSE06) (7 atoms): 159 s on 16 vCPUs (AMD EPYC)."]}